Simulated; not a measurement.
{"formula": "CaTi2O5", "space_group": "Pbam", "property": "point defect", "of": {"defect": "Al on Ti's site", "site": ["Ti", "4e", 0, 0, 0.2407]}, "method": {"name": "r²SCAN supercell at one k-point, searched from several starting structures in PBEsol, relaxed in VASP, given its energies by single points in our DFT code, corrected for its size, and set against HSE06's band edges", "program": "VASP 6.6.1 for the supercells' structures, with our DFT code for their energies, our DFT code for the band edges and the permittivity, and pydefect 0.10.1 for the correction", "known_error": "Twenty-four acceptors' levels were 0.26 eV from measured ones on average, and mostly too deep, and localised holes were up to 0.8 eV too deep; formation energies were 0.5 eV off for Schottky and Frenkel pairs, nearly all in halides, and a like calculation of neutral oxygen vacancies was 0.8 eV off. All those tests but the oxygen vacancies' had VASP's energies for the supercells, and not our DFT code's. The cells weren't relaxed again in our DFT code, which would usually change the energies only slightly. A capture's relaxation and emission peak are more sensitive to that."}, "notes": ["Only the nearest neighbours are listed, so longer bonds may be left out. In such a compound of Ti, HSE06's gap may be too wide as well as too narrow, and the levels' depths err with it. The edges' error also passes into the formation energies of charged states, and of those with a shallow or localised carrier.", "The remaining notes are on the crystal's structure and ground state.", "In a wide-gap oxide of Ti, V, Nb, Ta, Mo or W, the gap in r²SCAN is typically 0 to 15% below the measured edge of absorption, by our tests."], "caution": "Some of these results are doubtful; see the notes after them.", "structure": {"cell": {"a": 7.559, "b": 8.531, "c": 5.854}, "sites": [["Ca", "4g", 0.1362, 0.3353, 0], ["Ti", "4e", 0, 0, 0.2407], ["Ti", "4h", 0.1152, 0.6424, 0.5], ["O", "4f", 0, 0.5, 0.2871], ["O", "4g", 0.1566, 0.0564, 0], ["O", "4h", 0.1585, 0.0742, 0.5], ["O", "8i", 0.1046, 0.7946, 0.2606]], "relaxed_in": "r²SCAN", "starting_structure": "a guess, made by putting other elements into another crystal's structure, and relaxing or resizing it with learned potentials"}, "values": {"host_band_gap_eV": 4.29, "stable_charges": [0, -1], "further_charges_may_be_stable": true, "transition_levels": [{"charges": "0/-1", "above_valence_band_eV": 1.12, "below_conduction_band_eV": 3.17, "kind": "hole localised at the defect"}], "formation_energy_with_fermi_level_at_valence_band_top_eV": {"+1": null, "0": 1.63, "-1": 2.76}, "formation_energy_with_fermi_level_in_mid_gap_eV": 0.61, "growth_for_these_energies": {"favours_the_defect": "most", "chemical_potentials_from_elements_at_0_K_eV": {"Al": -6.62, "Ti": -7.83}, "in_equilibrium_with": ["O₂ gas at 1000 K and 1 bar", "solid CaTiO₃ from the Materials Project", "solid Al₂O₃ from the Materials Project"]}, "unpaired_electrons": {"0": 1, "-1": 0}, "capture_of_a_carrier": {"charge_before": 0, "captures": "electron", "zero_phonon_line_eV": 3.17, "relaxation_energy_eV": 1.25, "mean_phonon_energy_meV": 58, "huang_rhys_factor": 21.6, "classical_barrier_to_nonradiative_capture_eV": 0.73, "emission_peak_if_radiative_eV": 1.92, "emission_width_at_300_K_eV": 0.71}}, "ground_state": {"method": "r²SCAN", "program": "our DFT code", "energy_above_hull_meV_per_atom": 0, "magnetic_order": "none"}, "notes_on_the_results": {"notes": ["Charges from +3 to −1 were calculated, in a supercell of 64 atoms whose images lie 9.6 Å apart. There, at one mean-value k-point, away from Γ, VASP relaxed 15 defect structures with PBEsol, and then, with r²SCAN, the best at each charge that the defect held. A relaxation stops, often at its first step in the second functional, once it is predicted to gain under 4 meV more in the first or 8 meV in the second, and that gain is counted. One that runs out of steps may have up to 50 meV left. The size correction (after Kumagai and Oba) uses a static permittivity of 15 to 44 by axis. Of two sites it is on the one that is lowest at a charge of −1, by 0.19 eV in PBEsol. Its other charges were started only there, and on another site its levels may differ.", "Aligned by the mean electrostatic potential, HSE06's valence-band top lies 0.66 eV below r²SCAN's, and its conduction-band bottom 0.56 eV above r²SCAN's, whose gap is 3.07 eV with the supercell's settings. Unless it is said below, a deep level stays put while those edges move, so its depth changes by that edge's shift.", "The formation energies and levels are from single points in our DFT code with r²SCAN, at the same k-point, on the structures that VASP relaxed: the perfect cell's and the defect's at charges of +3, +2, +1, 0 and −1, and also as the trapped hole distorts it. The elements' energies are our DFT code's too, as the chemical potentials are. The structures, the spins, the orbitals that decide which states count and the relaxation that follows a capture are VASP's. So are r²SCAN's own gap and band edges above, and the energy by which the perfect crystal traps a carrier, which therefore compares only roughly with the energies here.", "At the level (0/−1) the hole is localised on a single O (one with 1 Al, 2 Ca and 1 Ti neighbours). Its energy is taken from the orbital that it empties, in the distorted cell with that orbital filled, since r²SCAN would spread it out, and moves with the valence-band top from r²SCAN to HSE06. It isn't known whether the defect can turn positive, since no starting structure put a second hole into the first one's distortion.", "At a charge of −1, it has 6 O at 1.90 to 1.93 Å, where Ti had 6 O at 1.90 to 2.03 Å. At a charge of 0 the defect has the localised hole. 72% of its orbital is on one O. The O's bond to Ti, of 1.86 Å, lengthens by 0.19 Å, its bond to Al, of 1.90 Å, lengthens by 0.04 Å, and its 2 bonds to Ca, of 2.47 to 2.58 Å, lengthen by between 0.04 and 0.30 Å. The O moves 0.19 Å relative to those neighbours.", "At a charge of +1 it or the atoms near it can rearrange, but the best such structure that was found didn't come out stable: it has 6 O at 1.81 to 1.89 Å, where Ti had 6 O at 1.90 to 2.03 Å, and lies 0.3 Å off the site, and two O have formed a bond of 1.57 Å.", "At a charge of 0 the defect can capture an electron from the conduction-band bottom, which frees 3.17 eV. The atoms then move, by 2.3 amu^½ Å in mass-weighted distance, and give 1.25 eV to phonons, so the emission peaks at 1.92 eV. Of that relaxation, 0.37 eV is the correction for the cell's size, mostly for the ions' polarisation beyond it. The motion and its forces are only those within the cell. By the forces that set off that motion, the phonons' mean energy is 58 meV, and so the Huang–Rhys factor is 22. That makes the band 0.63 eV wide at half its height in the cold, and 0.71 eV at 300 K. The two states' parabolas cross 0.73 eV up, which is the classical barrier to capture without light. Any error in HSE06's gap passes into these energies. Stiff modes rule the phonons' mean energy, so the Huang–Rhys factor is a lower bound. The electron is taken from its band's edge, though by this method it first traps itself in this crystal, by 0.43 eV, which would lower the zero-phonon line by as much. In our tests in GaN, this method's emission peaks were 0.15 to 0.9 eV too low.", "At a charge of +2, r²SCAN's own state would be stable. It is left out, since this method can't put a further hole's energy on the same footing as the trapped first one's, so the defect may well turn positive.", "A state at a charge of +2 isn't counted, since this method can't put a further, loosely held hole on the same footing as the trapped first one.", "By this method a hole also traps itself in the perfect crystal, by 0.72 eV, so no more than the rest of its depth binds it to the defect.", "O₂ is taken as no richer than at 1000 K and 1 bar, and all else is at 0 K. With the Fermi level less than 1.54 eV below the conduction-band bottom its energy is below zero, so it would form until it had pushed the Fermi level back.", "With two or more holes, this defect may have a lower structure than the search found, since two O atoms can then bond, and not every pair was tried. So the values that this is likeliest to change aren't given, and the others are for the structures that were found."]}, "run_times": {"this_property": ["Our DFT code, r²SCAN single point (32 atoms, 24 k-points): 18 s on 4 vCPUs (AMD EPYC).", "Our DFT code, HSE06 single point with band energies (32 atoms, 16 k-points, bands at 4 k-points): 3.1 min on 16 vCPUs (AMD EPYC).", "Our DFT code, r²SCAN single point with band energies (32 atoms, 54 k-points, bands at 4 k-points): 24 s on 4 vCPUs (AMD EPYC).", "Our DFT code, r²SCAN DFPT Γ-point phonons, permittivity and Born charges with their ground state (32 atoms, 24 k-points, further k-points of its own for the field's response): 92 s on 16 vCPUs (AMD EPYC).", "pydefect, finite-size charge corrections, 25 runs: 2 to 4 s each on 4 vCPUs, summing to 57 s.", "Our DFT code, r²SCAN single point, 7 runs (64 atoms, 1 k-point): from 17 s to 87 s (spin-polarised) on 4 vCPUs (Intel Xeon), summing to 5.7 min.", "Our DFT code, r²SCAN single point with band energies (32 atoms, 54 k-points, bands at 12 k-points): 58 s on 4 vCPUs (Intel Xeon).", "Its runs, timed or not, include those on the perfect crystal, and any on an element, but not those behind its hull of competing phases."]}}